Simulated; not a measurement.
{"what": "The passage of one Li atom through graphene with a single C vacancy, at 2% biaxial tension.", "series": ["Metals through graphene with a single C vacancy, at 2% biaxial tension (the metal changes)", "Li through graphene with a single C vacancy, under biaxial tension (the strain changes)"], "method": "Plane-wave PAW DFT in our DFT code, with a smooth cutoff about 390 eV, Gaussian smearing of 0.05 eV, a dipole correction and a search for lower electronic states at each minimum and top. Structures, and every value that names no other method, are from r²SCAN+rVV10 on a shifted 2×2 k-mesh, at its own lattice constant. The values of HSE06+rVV10, rev-vdW-DF2, RPBE are single points at those structures, and not their own minima or saddles. HSE06's rVV10 has our DFT code's own fitted damping. RPBE has no dispersion. Each value under energies includes the change that r²SCAN+rVV10 gave on a shifted 4×4 k-mesh. The periodic cell is neutral, with one guest, and the sheet free-standing, with no substrate, metal film or field. Energies are static, with no zero-point or thermal terms, and with collinear spin and no spin–orbit coupling.", "search": "The learned potential PET-MAD-S 1.6 proposed the structures: it dropped the atom on up to ten spots of each face (or of one, where they're alike) and put it at 16 random places in the sheet, all within 2.3 Å of the defect's middle, and relaxed 6 ways through, of which 2 had their minima relaxed in DFT. The minima and tops given here were then relaxed in r²SCAN+rVV10, with every atom free and the cell fixed, the tops by a climbing elastic band. The atom was also dropped into the widest channel in r²SCAN+rVV10 itself. The path is the lowest over all those hops, which may be joined through copies by symmetry. Hops that looked far lower than the highest weren't climbed. No path was tried on which the atom stays behind in place of one of the sheet's, so a lower route may exist.", "lab_check": "The barriers are unchecked, as we found no measured one for a metal's passage through a known opening. Against related measurements, mostly on supported sheets or bulk crystals, r²SCAN+rVV10 missed two of our marks. Taking a top under the free atom's energy plus 0.3 eV as passable, it gave 4 of 5 reported outcomes (3 of them inferred with DFT's help), but not the only one that was blocked, Au at bilayer silica. For K on graphene it gave a binding 46% (0.46 eV) stronger, and a height just over 7% lower, than those on graphite, against marks of 25% and 7%. It met our marks on 6 bond lengths in graphene's holes (1.2% off on average; 4 are EXAFS fits of N-doped carbon powders) and on adatoms' sites and magnetism (5 of 6 right, but not Co's site).", "known_errors": "The search can miss a lower path or minimum. A second one, with other random starts and twice the effort, moved 5 of 58 random cases' barriers by over 0.1 eV: one down by 0.4 eV (53%), and four up by 8 to 14%. Another learned potential led DFT to a barrier over 0.1 eV lower in 2 of 27 (by 4 to 5%), and to such a deeper minimum in 1 of 28 (by 7% of its binding). Cells about twice as large moved 10 barriers by 0.05 eV on average (1.5% of their mean, but 45% of the smallest), and their binding energies by up to 7%, though the cases that depend most on the k-mesh weren't among them. In 4 cases VASP, on the same structures, differed by up to 0.02 eV in the barrier (at most 8%) and up to 0.13 eV in the binding energy (29% of that one).", "definitions": "A minimum counts if the guest has pulled none of the sheet's atoms from its place and lies within 3.1 Å of the defect's axis, or else only where no other was found. A landing is the lowest such one that an atom dropped from that side relaxed into, which can lie within the sheet, or at which the proposed paths stopped at over 0.5 Å from the middle on that side, if the way from there has the same top. A barrier is the path's top over that landing, so it leaves out the energy to get away again afterwards. The binding energy is the free atom's and the empty sheet's, less that of the deepest minimum that counts, which needn't lie on the path. A height is over the sheet's middle plane, as that lies about the atom. The solid metal is bcc Li.", "empty_sheet": {"cell": "C71", "unstrained_lattice_constant_A": 2.455, "faces_are_alike": true, "widest_straight_channel_radius_to_the_nuclei_A": 1.55, "buckling_A": 0.01, "cell_moment_muB": {"r²SCAN+rVV10": 2.0, "HSE06+rVV10": 2.0, "rev-vdW-DF2": 2.0, "RPBE": 2.0}, "work_function_of_the_upper_face_eV": 4.54, "about": "This is the lowest form that was found from starts near the plain cut. One whose atoms have hopped to other sites could be lower.", "largest_move_as_the_opening_relaxed_A": 0.15}, "free_atom_moment_muB": {"r²SCAN+rVV10": 1.0, "HSE06+rVV10": 1.0, "rev-vdW-DF2": 1.0, "RPBE": 1.0}, "energies": {"barrier_from_above_eV": {"r²SCAN+rVV10": 2.39, "HSE06+rVV10": 2.35, "rev-vdW-DF2": 2.38, "RPBE": 2.44}, "binding_energy_eV": {"r²SCAN+rVV10": 3.05, "HSE06+rVV10": 3.17, "rev-vdW-DF2": 2.93, "RPBE": 2.65}, "top_over_the_free_atom_eV": {"r²SCAN+rVV10": -0.66, "HSE06+rVV10": -0.82, "rev-vdW-DF2": -0.55, "RPBE": -0.21}, "deepest_minimum_over_the_solid_metal_eV": {"r²SCAN+rVV10": -1.43}, "top_over_the_solid_metal_eV": {"r²SCAN+rVV10": 0.96}, "deepest_minimum_over_an_adatom_on_the_perfect_sheet_eV": {"r²SCAN+rVV10": -1.47, "HSE06+rVV10": -1.65, "rev-vdW-DF2": -1.43, "RPBE": -1.43}, "top_over_an_adatom_on_the_perfect_sheet_eV": {"r²SCAN+rVV10": 0.92, "HSE06+rVV10": 0.7, "rev-vdW-DF2": 0.95, "RPBE": 1.01}}, "agreement": {"barrier_from_above": "The 4 functionals span 0.09 eV (4% of r²SCAN+rVV10's value), and agree on the sign.", "binding_energy": "The 4 functionals span 0.52 eV (17% of r²SCAN+rVV10's value), and agree on the sign.", "top_over_the_free_atom": "The 4 functionals span 0.61 eV (92% of r²SCAN+rVV10's value), and agree on the sign."}, "rates": {"about": "log₁₀ of the passages a second of an atom at the upper landing, by Arrhenius's law with an assumed, and not calculated, attempt frequency of 10¹³ per second. It leaves out getting away on the far side, and the atom's leaving by easier ways.", "at_100_C": {"r²SCAN+rVV10": -19.3, "HSE06+rVV10": -18.7, "rev-vdW-DF2": -19.1, "RPBE": -20.0, "spread_in_decades": 1.2}, "at_400_C": {"r²SCAN+rVV10": -4.9, "HSE06+rVV10": -4.6, "rev-vdW-DF2": -4.8, "RPBE": -5.3, "spread_in_decades": 0.7}}, "landing_from_above": {"height_A": 1.43, "nearest_neighbours_A": {"C": [2.09, 2.09, 2.09]}, "guest_hirshfeld_moment_muB": 0.09, "guest_bader_charge_e": 0.9, "largest_move_of_a_sheet_atom_A": 0.11, "cell_moment_muB": {"r²SCAN+rVV10": 3.0, "HSE06+rVV10": 3.0, "rev-vdW-DF2": 3.0, "RPBE": 3.0}, "work_function_of_the_upper_face_eV": 4.0}, "top_of_the_path": {"height_A": 0.07, "nearest_neighbours_A": {"C": [1.69, 1.78, 1.78]}, "guest_hirshfeld_moment_muB": 0.16, "guest_bader_charge_e": 0.83, "largest_move_of_a_sheet_atom_A": 0.54, "cell_moment_muB": {"r²SCAN+rVV10": 3.0, "HSE06+rVV10": 3.0, "rev-vdW-DF2": 2.96, "RPBE": 3.0}, "work_function_of_the_upper_face_eV": 4.5, "energy_of_bending_the_sheet_alone_eV": 0.98}, "path": {"about": "From above to below, in r²SCAN+rVV10, without the finer mesh. Energies count from the landing from above, and the images' include the smearing's entropy.", "steps": [{"minimum_eV": 0.0, "height_A": 1.43, "nearest_neighbours_A": {"C": [2.09, 2.09, 2.09]}}, {"hop": "climbed", "top_eV": 2.39, "images_height_A": [1.43, 0.94, 0.07, -0.71, -1.31, -1.43], "images_eV": [0.0, 0.64, 2.39, 1.09, 0.13, 0.0], "images_cell_moment_muB": [3.0, 3.0, 3.0, 3.0, 3.0, 3.0]}, {"minimum_eV": 0.0, "height_A": -1.43, "nearest_neighbours_A": {"C": [2.09, 2.09, 2.09]}}], "crosses_this_far_from_the_axis_A": 0.2}, "structures": {"about": "Cartesian positions in Å, from r²SCAN+rVV10, of the guest and of 24 of the sheet's atoms about its way.", "cell": [[15.023, 0.0, 0.0], [-7.512, 13.01, 0.0], [0.0, 0.0, 14.0]], "empty": ["C 1.31 -0.76 0.00", "C -1.23 2.18 0.00", "C 0.05 1.59 0.00", "C -1.24 3.63 0.00", "C 1.23 -2.16 0.00", "C 2.50 -2.89 0.00", "C 2.49 0.01 0.00", "C 3.75 -0.72 0.00", "C 1.28 2.21 0.00", "C 2.52 1.47 0.00", "C 0.01 4.36 0.00", "C 1.27 3.66 0.00", "C 3.75 -2.16 0.00", "C 3.76 2.17 0.00", "C -3.77 -0.74 0.00", "C -3.77 -2.18 0.00", "C -2.53 -2.93 0.00", "C -2.50 -0.02 0.00", "C -1.35 -0.83 0.00", "C -3.74 2.16 0.00", "C -2.49 1.44 0.00", "C 0.00 -4.34 0.00", "C -1.28 -2.21 0.00", "C -0.01 -2.92 0.00"], "landing_from_above": ["Li 0.00 0.00 1.49", "C 1.35 -0.78 0.10", "C -1.25 2.20 0.04", "C 0.00 1.56 0.10", "C -1.26 3.64 0.00", "C 1.28 -2.18 0.04", "C 2.53 -2.91 0.00", "C 2.53 -0.01 0.04", "C 3.78 -0.73 0.00", "C 1.25 2.20 0.04", "C 2.51 1.45 0.03", "C 0.00 4.35 0.00", "C 1.26 3.64 0.00", "C 3.77 -2.18 0.00", "C 3.75 2.17 0.01", "C -3.78 -0.73 0.00", "C -3.77 -2.18 -0.01", "C -2.53 -2.91 0.00", "C -2.53 -0.01 0.04", "C -1.35 -0.78 0.10", "C -3.75 2.17 0.00", "C -2.51 1.45 0.03", "C 0.00 -4.34 0.00", "C -1.28 -2.18 0.04", "C 0.00 -2.90 0.03"], "top_of_the_path": ["Li 0.00 0.21 0.13", "C 1.41 -0.86 -0.08", "C -1.29 2.27 0.21", "C 0.00 1.87 0.45", "C -1.28 3.70 0.07", "C 1.30 -2.24 -0.09", "C 2.54 -2.95 -0.06", "C 2.54 -0.04 0.02", "C 3.80 -0.74 0.00", "C 1.29 2.27 0.21", "C 2.52 1.45 0.10", "C 0.00 4.39 0.05", "C 1.28 3.70 0.07", "C 3.78 -2.19 -0.03", "C 3.75 2.17 0.05", "C -3.80 -0.74 0.00", "C -3.78 -2.19 -0.03", "C -2.54 -2.95 -0.05", "C -2.54 -0.04 0.02", "C -1.41 -0.86 -0.08", "C -3.75 2.17 0.05", "C -2.51 1.45 0.10", "C 0.00 -4.36 -0.07", "C -1.30 -2.24 -0.09", "C 0.00 -2.94 -0.09"]}, "run_times": ["relaxation with r²SCAN+rVV10 in our DFT code (2 atoms): 4 s on 8 vCPUs (AMD EPYC).", "starting structures, relaxed by the learned potential PET-MAD-S 1.6 (71 atoms): 61 s on 4 vCPUs (AMD EPYC).", "r²SCAN+rVV10 relaxations in our DFT code, with searches for lower electronic states, 16 runs (71 to 72 atoms): 140 to 906 s each on 16 vCPUs (AMD EPYC, Intel Xeon).", "a search for resting places and paths, by the learned potential PET-MAD-S 1.6 (72 atoms): 314 s on 8 vCPUs (AMD EPYC).", "r²SCAN+rVV10 climbing elastic band in our DFT code, with a search for lower electronic states at its top, 2 runs (72 atoms): 521 to 1,255 s each on 16 vCPUs (Intel Xeon).", "single points in our DFT code, with searches for lower electronic states, by r²SCAN+rVV10, rev-vdW-DF2, RPBE, 4 runs (1 to 72 atoms): 26 to 1,177 s each on 16 vCPUs (AMD EPYC, Intel Xeon).", "HSE06+rVV10 single point in our DFT code, started from r²SCAN+rVV10's, with searches for lower electronic states, 2 runs (72 atoms): 34 to 39 s each on one H100.", "single points in our DFT code, with searches for lower electronic states, by r²SCAN+rVV10 (71 atoms): 122 s on 16 vCPUs (AMD EPYC).", "HSE06+rVV10 single point in our DFT code, started from r²SCAN+rVV10's, with searches for lower electronic states, 2 runs (1 to 71 atoms): 13 to 23 s each on one H200.", "r²SCAN+rVV10 relaxation of the solid metal in our DFT code (1 atoms): 7 s on 8 vCPUs (AMD EPYC)."]}